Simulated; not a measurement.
{"formula": "GaAl", "space_group": "C2/m", "property": "relaxed structure and formation energy", "method": {"name": "r²SCAN", "program": "dft", "known_error": "On alloys and other crystals with few anions or none in our tests, it missed measured formation enthalpies by 0.05 eV per atom and volumes by 1.5% on average. Its competing phases and elements may have used any of our builds. Put on one zero, their energies agreed within 0.13 meV per atom in nine of ten, but about one magnetic run in fifty ended in another state."}, "notes": ["The hull is built from a list of measured and predicted phases of these elements, in the same method. Most of those were relaxed by a learned potential and then loosely by DFT, which in a few left the potential's cell as it was.", "The states at the Fermi level are averaged over about 0.1 eV.", "The formation energy is relative to α-Ga and fcc Al."], "values": {"formation_energy_eV_per_atom": 0.092, "energy_above_hull_meV_per_atom": 92, "cohesive_energy_eV_per_atom": 3.12, "band_gap_eV": 0.0, "states_at_fermi_level_per_eV_per_atom": 0.39, "unenhanced_sommerfeld_coefficient_mJ_per_K2_per_mol_of_atoms": 0.91, "density_g_per_cm3": 4.85, "volume_Å3_per_atom": 16.56, "magnetic_order": "none", "dimensions_of_bonding": 3, "is_polar": false, "nearest_neighbours_Å": {"Ga–Al": 2.84}, "neighbours": {"Ga": "6 Al at 2.84 Å and 6 Ga (4 at 2.87 and 2 at 2.90 Å) [cuboctahedron]", "Al": "6 Ga at 2.84 Å and 6 Al (4 at 2.87 and 2 at 2.90 Å) [cuboctahedron]"}, "lowest_mixture_of_other_formulas": [{"formula": "Al", "share_of_atoms": 0.5}, {"formula": "Ga", "share_of_atoms": 0.5}], "energy_above_that_mixture_meV_per_atom": 92}, "structure": {"cell": {"a": 4.954, "b": 2.903, "c": 4.882, "beta": 109.35}, "sites": [["Ga", "2a", 0, 0, 0], ["Al", "2d", 0, 0.5, 0.5]], "relaxed_in": "r²SCAN", "before_relaxation": {"source": "a calculated one from the Alexandria database", "space_group": "P-1", "cell": {"a": 2.865, "b": 2.874, "c": 5.059, "alpha": 86.42, "beta": 75.15, "gamma": 60.94}, "sites": [["Ga", "1a", 0, 0, 0], ["Al", "1g", 0, 0.5, 0.5]]}}, "notes_on_the_results": {"notes": ["DFT reaches this structure both by itself and after a learned potential has taken the relaxation's first steps. No distortion of lower symmetry was looked for, except any that an order of spins or orbitals brings, so the crystal may be unstable against one.", "The crystal's structure is within 0.1 Å of space group R-3m.", "The crystal's relaxation began in space group P-1 with 2 atoms in the primitive cell, and ended within 0.03 Å of the higher symmetry of space group C2/m.", "Another structure of this formula, one from Alexandria in space group P-1, lies 2 meV per atom above the crystal, which counts as a tie, and has nearly the same volume.", "No moments survive from a start with parallel spins."]}, "run_times": {"relaxation_and_ground_state": ["The learned potential PET-MAD, first guess at the structure, which DFT may not use (2 atoms): 16 s on 4 vCPUs (AMD EPYC).", "r²SCAN single point, 4 runs (2 atoms): from 6 s (288 k-points, spin-polarised) to 20 s (1,680 k-points, spin-polarised, light settings) on 4 vCPUs (AMD EPYC), summing to 45 s.", "r²SCAN relaxation, 2 runs (2 atoms): 31 s (2,754 k-points, 17 steps) and 35 s (6,072 k-points, 13 steps) on 16 vCPUs (AMD EPYC).", "r²SCAN relaxation, 2 runs (2 atoms): 17 s (1,092 k-points, 7 steps) and 32 s (1,144 k-points, 14 steps) on 4 vCPUs (AMD EPYC).", "r²SCAN single point with band energies (2 atoms, 1,372 k-points, bands at 3,202 k-points): 6 s on 16 vCPUs (Intel Xeon).", "Together these used 27 vCPU-minutes."]}}